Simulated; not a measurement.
{"formula": "KBaUO4", "space_group": "I4mm", "property": "magnetic ordering temperature, exchange couplings and magnons", "method": {"name": "r²SCAN+U (U = 1 eV on uranium) fit to collinear orders' energies, with a classical Monte Carlo", "program": "The DFT code and UppASD 6.0.2", "known_error": "Our tests had too few crystals with such spins to give its error."}, "notes": ["The couplings are from the energies of collinear orders, with the relaxed crystal held. 14 runs were made, in cells of up to 28 atoms. The k-meshes have 16 to 36 points.", "The Curie–Weiss temperature is much rougher than an ordering temperature, and can have the wrong sign where couplings compete.", "With the same couplings, quantum spins S would have mean-field and Curie–Weiss temperatures (S + 1)/S times as large as these classical ones.", "With a U the couplings and magnons may still be too strong. Classical spins order too low, which can hide that in the temperature.", "The remaining notes are on the crystal's structure and ground state.", "The ground state's moments on uranium are the spins alone, without the orbital moments that spin–orbit coupling brings. The real moments on uranium, and their order, may be quite different, or they may vanish.", "In our tests on UO₂, CeO₂ and CeF₃, the gap in r²SCAN+U was about 1 to 3 eV too narrow (against the measured gaps in Chen and Kaltsoyannis, J. Phys. Chem. C 126, 11426, 2022; Lukens et al., Chemical Science, 2023; and Itoh et al., Journal of Luminescence, 2009).", "With spin–orbit coupling a gap in r²SCAN+U is usually too narrow, so it needn't be nearer the real one than the gap without.", "r²SCAN+U can choose the wrong magnetic order, or give one to a crystal that really has none."], "caution": "Some of these results are doubtful; see the notes after them.", "structure": {"cell": {"a": 4.391, "c": 13.302}, "sites": [["K", "2a", 0, 0, 0], ["Ba", "2a", 0, 0, 0.2983], ["U", "2a", 0, 0, 0.645], ["O", "2a", 0, 0, 0.4913], ["O", "2a", 0, 0, 0.801], ["O", "4b", 0, 0.5, 0.1559]], "relaxed_in": "r²SCAN+U (U = 1 eV on uranium)", "starting_structure": "a calculated one from the Alexandria database"}, "values": {"neel_temperature_K": null}, "ground_state": {"method": "r²SCAN+U", "program": "dft", "energy_above_hull_meV_per_atom": 0, "magnetic_order": "antiferromagnetic"}, "notes_on_the_results": {"notes": ["Because of the f moments of U, none of the figures below is given as a value.", "They are fitted to E = −Σ J e·e over pairs of unit vectors, so a positive J favours parallel spins. There are 4 couplings, out to 8.8 Å, which take in those of longer bonds. The fit misses the energies by 0.00 meV per spin, where those energies span 5.5 meV per spin. The spins are U 1.0 μB, by the orders' net moments. Spin–orbit coupling is left out, and the functional describes the f moments of U badly, so what follows may be far from the truth.", "The chief couplings in meV, each with the first atom's number of such neighbours and how their spins lie: U–U −1.37 (4 at 4.39 Å, opposed), 0.00 (4 at 6.21 Å, parallel), 0.00 (8 at 7.34 Å, half opposed), −0.02 (4 at 8.78 Å, parallel).", "All of one atom's couplings add up to: U +5.40 meV. In such a sum each counts as positive where it favours this order. In the model, parallel spins lie 5.5 meV per spin above this order, with the structure held.", "In the model this order is stable against every small turn, so no spiral, canting or other order lies lower.", "In a classical Monte Carlo (UppASD) it orders at 8.5 K, against 21 K in mean field. In one direction its order has next to no stiffness, since its layers or chains are hardly coupled or since couplings cancel, and a lone layer or chain of such spins never quite orders. So the Monte Carlo's figure is only an estimate: the temperature at which the order spreads across the finite sample that was simulated, or across one of its layers. Whether and where the real crystal orders would depend on its anisotropy and on quantum fluctuations, which are left out. The Curie–Weiss temperature is −22 K for these classical spins.", "Magnons, by UppASD's linear spin-wave theory without anisotropy: their band is 11 meV wide, and long waves travel at 5.0 km/s in the fastest direction. The long waves' speed in the slowest direction couldn't be settled."]}, "run_times": {"this_property": ["r²SCAN+U single point, 10 runs (spin-polarised): from 38 s (14 atoms, 32 k-points) to 3.6 min (28 atoms, 24 k-points) on 4 vCPUs (Intel Xeon), summing to 19 min.", "r²SCAN+U single point, 4 runs (28 atoms, spin-polarised): from 29 s (24 k-points) to 48 s (18 k-points) on 16 vCPUs, summing to 2.5 min.", "UppASD, classical Heisenberg Monte Carlo temperature scan with the model's ground state and spin waves (2 spins and 20 couplings per cell, supercells of some thousands of spins): 49 s on 16 vCPUs (AMD EPYC).", "Together these used 2.1 vCPU-hours."]}}